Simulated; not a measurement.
{"formula": "Sc6Sn2Ge", "space_group": "P-62m", "property": "plasma frequency and Fermi velocity", "method": {"name": "r²SCAN", "program": "The DFT code and BoltzTraP2 26.3.1", "known_error": "In our tests on 28 metals, its plasma frequencies missed the measured ones by 13% in the median and were mostly too high, most of all in the magnets Fe and FeSn, at 1.7 and 2.6 times the measured."}, "notes": ["BoltzTraP2 interpolated the bands from 108 irreducible k-points. The sums over the Fermi surface are at 300 K, without spin–orbit coupling. The plasma frequency is Drude's, unscreened. All electrons are taken to have one mean free path λ, which isn't calculated. Correlations that make electrons heavier are left out.", "These are the figures of the magnetic order that is given, and can change much with that order.", "The remaining notes are on the crystal's structure and ground state.", "r²SCAN can give a metal moments that are too large, or that the real one lacks, and can choose the wrong order."], "values": {"plasma_frequency_eV": 1.61, "rms_fermi_velocity_1e5_m_per_s": 2.4, "resistivity_times_mean_free_path_1e-16_ohm_m2": 50.0, "lowest_plasma_frequency_eV": 1.07, "highest_plasma_frequency_eV": 2.35, "resistivity_times_mean_free_path_along_best_axis_1e-16_ohm_m2": 23.4, "resistivity_times_mean_free_path_along_worst_axis_1e-16_ohm_m2": 115, "spin_polarisation_of_current_percent": 84}, "structure": {"cell": {"a": 7.658, "c": 4.045}, "sites": [["Sc", "3f", 0.2448, 0, 0], ["Sc", "3g", 0.597, 0, 0.5], ["Sn", "2c", "1/3", "2/3", 0], ["Ge", "1b", 0, 0, 0.5]], "relaxed_in": "r²SCAN", "starting_structure": "a calculated one from the Alexandria database"}, "ground_state": {"method": "r²SCAN", "program": "dft", "energy_above_hull_meV_per_atom": 10, "magnetic_order": "ferromagnetic"}, "notes_on_the_results": {"notes": ["The plasma frequency is 1.07 eV in the ab plane and 2.35 along c, with a root mean square of 1.61.", "The resistivity times λ is 115 × 10⁻¹⁶ Ω m² in the ab plane and 23.4 along c, with a harmonic mean of 50.0.", "The mean plasma frequency is 1.55 eV for the majority spin and 0.45 eV for the minority spin, which add in squares. In these sums the two spins have 0.31 and 0.09 states per eV and atom, with root-mean-square velocities of 2.61 and 1.43 × 10⁵ m/s. With one relaxation time, the current's spin polarisation is 84%, in favour of the majority spin."]}, "run_times": {"this_property": ["r²SCAN single point with band energies, 3 runs (9 atoms, 588 k-points, spin-polarised): from 21 s (bands at 108 k-points) to 66 s (bands at 320 k-points) on 16 vCPUs (AMD EPYC), summing to 1.9 min.", "BoltzTraP2, band interpolation and Boltzmann transport, 2 runs (9 atoms): 4 s (13 bands, 49 irreducible k-points) and 4 s (14 bands, 108 irreducible k-points) on 4 vCPUs (Intel Xeon).", "Together these used 30 vCPU-minutes."]}}